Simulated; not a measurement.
{"formula": "ThRu4As12", "space_group": "Im-3", "property": "orbital make-up of the electronic states", "method": {"name": "r²SCAN, with Löwdin's projections of the states", "program": "our DFT code", "known_error": "In our tests on 61 crystals, our DFT code and VASP agreed within 0.05 eV on a centre and 1 point on a share nine times in ten, but another choice of orbitals often changes a share by 10 to 60% of itself, and typically moves a centre by 0.1 eV, or by 0.3 for an early metal's d and 0.7 for a metal's p."}, "notes": ["Our DFT code projects the states on free atoms' orbitals, made orthogonal by Löwdin's method, and our own script averages over energy, so counts and shares are approximate.", "A shell's centre is the mean energy of the middle 80% of its filled states, over all its element's atoms, and its marks are the means around their 10% and 90% points. Its count includes its share of the bonds, so a formally empty shell has one too.", "Energies are from the valence-band top, and states are counted down to −12 eV, or −17 for Th 6d, As 4s and As 4p. A shell may have gaps between its marks, so its centre is a mean and needn't be a level. Weight in a distant band can pull a mark far out, and the centre too.", "The shares of the highest filled and the lowest empty state are means over any states that are degenerate with them. Those within 0.3 eV can differ, since a flatter band nearby can outweigh that state.", "In reality the 5f states of Th are much changed by spin–orbit coupling and by correlation, which are left out, so their figures are only a rough guide.", "The rest of the states lies in shells that aren't named, such as most elements' outer s, or in no orbital, as between the atoms. Most metals' empty p shells aren't projected on, so their neighbours' counts and shares take in part of that weight.", "The d shell of Th is wide enough to take in part of the neighbours' states, so its weight in the filled states can be too high.", "The f shell of Th is empty in the free atom, so its count is mixed in from other states, and its weight in the filled states depends much on the projection.", "r²SCAN puts the empty f levels of Th too low, so their share of the lowest empty states can be too high.", "These states are calculated without spin–orbit coupling, which would split Th 5f and Th 6d."], "caution": "The crystal's structure or ground state is in some doubt; see the notes after the results.", "values": {"filled_shells": {"Th 6d": {"electrons_per_atom": 2.5, "centre_eV": null, "lower_mark_eV": null, "upper_mark_eV": -1.4}, "Th 5f": {"electrons_per_atom": 0.7, "centre_eV": -2.04, "lower_mark_eV": -5.6, "upper_mark_eV": -0.8}, "Ru 4d": {"electrons_per_atom": 7.4, "centre_eV": -2.81, "lower_mark_eV": -5.7, "upper_mark_eV": -1.2}, "As 4s": {"electrons_per_atom": 1.6, "centre_eV": -11.41, "lower_mark_eV": -13.8, "upper_mark_eV": -6.6}, "As 4p": {"electrons_per_atom": 3.3, "centre_eV": -3.88, "lower_mark_eV": -7.9, "upper_mark_eV": -1.3}}, "shares_within_0.3_eV_of_the_valence_band_top_percent": {"As 4p": 63, "Th 5f": 22, "Ru 4d": 6, "As 4s": 1, "Th 6d": 1, "the rest": 7}, "shares_within_0.3_eV_of_the_conduction_band_bottom_percent": {"As 4p": 38, "Ru 4d": 21, "Th 6d": 20, "As 4s": 10, "Th 5f": 6, "the rest": 5}, "shares_of_the_highest_filled_state_percent": {"As 4p": 64, "Th 5f": 29, "the rest": 7}, "shares_of_the_lowest_empty_state_percent": {"As 4p": 38, "Th 6d": 31, "Ru 4d": 18, "As 4s": 10, "the rest": 2}}, "structure": {"cell": {"a": 8.532}, "sites": [["Th", "2a", 0, 0, 0], ["Ru", "8c", 0.25, 0.25, 0.25], ["As", "24g", 0, 0.1494, 0.3474]], "relaxed_in": "r²SCAN", "starting_structure": "a calculated one from the Alexandria database"}, "ground_state": {"method": "r²SCAN", "program": "our DFT code", "energy_above_hull_meV_per_atom": 0, "magnetic_order": "none"}, "notes_on_the_results": {"notes": ["Part of Th 6d lies far down, among the s bands, which pull its lower mark down to −11.5 eV, and can pull its centre too, which comes out at −4.41 eV, so neither is given as a value.", "The remaining notes are on the crystal's structure and ground state.", "In r²SCAN, a gap as narrow as this crystal's is often half the real one, or less."]}, "run_times": {"this_property": ["Our DFT code, r²SCAN single point with density of states (17 atoms, 5×5×5 k-mesh, 9×9×9 k-mesh for the density of states): 27 s on 16 vCPUs (Intel Xeon)."]}}